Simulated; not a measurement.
{"fragment": "CCHCHC", "formula": "C4H2", "face": "C54-TiSi₂(131)", "about": "Part of a network of reactions for the thermal atomic layer deposition of TiSi2 on itself. The slab was cut from the crystal at rev-vdW-DF2's lattice (a = 4.805, b = 8.267, c = 8.541 Å), and is 7.5 Å thick, with its lowest 50% of atoms held and Si and Ti outermost. In rev-vdW-DF2 its surface energy is 10% above that of the lowest face that was tried, (111), at chemical potentials midway between those of the film's equilibria with its two neighbouring solids. In rev-vdW-DF2's tests of this slab with Cl, CO and an adatom, a finer k-mesh than the energies' moved an energy of adsorption by up to 0.01 eV (0.8%), a wider cell (where the site was the same) by 0.008 eV (0.5%), and more held layers by 0.01 eV (0.7%), where the percentages are of those energies' mean size. By rev-vdW-DF2's static energies this ending would take up more Si even at the film's Si-poor limit, so a lone fragment here binds to a face that would probably be partly covered. The film is taken to be this form of the crystal, though it may grow in another, or be amorphous.", "method": "Plane-wave PAW DFT. rev-vdW-DF2 made the structures and vibrations, from starts that learned potentials proposed, and r²SCAN+rVV10, optB88-vdW and RPBE are single points on those structures. optB88-vdW is close kin to rev-vdW-DF2, so their agreement shows little, and RPBE has no dispersion, so it binds large fragments too weakly. A star marks what is adsorbed. Each fragment is alone in its cell on a clean face, where a film that grows is crowded and rough. Energies are electronic, with no zero-point energy unless they say so. The slab is Ti24Si48, with its lowest 36 atoms held, in a cell of 1.11 nm² by 22.5 Å, with a dipole correction. Its k-mesh is 2×2 shifted for structures and 3×3 shifted for energies, which are extrapolated from a Gaussian smearing of 0.2 eV. Each energy had a search for lower electronic states. rev-vdW-DF2's also tested for a magnet, and the other methods have spin only where it found one. Free molecules and solids were relaxed in rev-vdW-DF2 too, in cells and meshes of their own, and each method has one cutoff for them and the slab. Atoms count as bonded within 1.22 times the sum of their covalent radii plus 0.1 Å, and hollows of different stacking aren't told apart. Wavenumbers are with the slab held still, so by the reduced mass the stretch of a bond to one of its atoms is too low, by up to about half where that atom is much the lighter.", "search": "The learned potential PET-MAD relaxed 112 starts, which were made by docking it at random sites. It then tried 64 changes to the lowest. Another learned potential relaxed 144 more starts. DFT relaxed 5 of the proposed structures.", "known_errors": ["Against 9 binding energies of H, O and small molecules on Ru, Rh and Ir, derived from measurements, the mean absolute error was 0.33 eV (29% of the mean size) in rev-vdW-DF2, 0.49 (43%) in r²SCAN+rVV10, 0.33 (29%) in optB88-vdW and 0.29 (25%) in RPBE. In rev-vdW-DF2, all of them were too strong. RPBE's error is mostly that of NH₃ and two alkanes, which it binds too weakly or not at all. In rev-vdW-DF2, 7 differences between them of over 0.2 eV (0.61 on average) were 25% off, and 100% had the right sign. So rev-vdW-DF2 missed our pass mark (0.2 eV and 25%, with differences under 50% off and 85% right in sign). Trends between faces are barely tested. No measured case had a halogen, a precursor or a large ligand, or was on Mo or a compound.", "A random 75 early fragments were searched again, about three times as hard and from another seed. In rev-vdW-DF2 that found a state over 0.1 eV lower (3% of a mean formation energy) in 6 of them, by at most 0.8 eV. The larger ones among them had had about 50 to 65 starts on PET-MAD, where later ones have 112."], "first_starts_that_became_something_else_on_PET-MAD": {"cyclo[CCH(C)CH]*": 3, "cyclo[CCCHCH]*": 1}, "formation_energy_eV": {"reaction": "4 CH4(g) → CCHCHC* + 7 H2(g)", "rev-vdW-DF2": 4.26, "r²SCAN+rVV10": 4.9, "optB88-vdW": 4.25, "RPBE": 5.64, "range": "1.39 eV, 29% of their mean size (0.65 eV without RPBE)", "signs": "agree"}, "in_rev-vdW-DF2": {"bonded": "C to 2 Si and 1 Ti; C to 1 Ti (×2); C to 1 Si and 2 Ti", "bonds_to_the_slab_Å": {"C1–Si(s)": [1.92, 1.97], "C1–Ti(s)": [2.15], "C2–Ti(s)": [2.3], "C4–Ti(s)": [2.31], "C6–Si(s)": [1.89], "C6–Ti(s)": [2.04, 2.17]}, "own_bonds_Å": {"C1–C2": 1.44, "C2–H3": 1.1, "C2–C4": 1.43, "C4–H5": 1.1, "C4–C6": 1.42}, "bader_charge_e": -2.9, "bader_charges_e": {"C1": -1.48, "C2": -0.11, "H3": 0.04, "C4": -0.1, "H5": 0.04, "C6": -1.29}, "work_function_eV": {"clean": 4.38, "with_it": 4.31}, "d_band_centre_of_the_bonded_atoms_when_clean_eV": 1.09, "largest_move_of_a_slab_atom_Å": 0.24, "wavenumbers_cm-1": "201 287 351 365 445 451 531 556 776 790 900 1021 1163 1219 1318 1362 3001 3022", "poses_and_their_eV_above_it_on_the_structures_mesh": [["C to 2 Si and 1 Ti; C to 1 Ti (×2); C to 1 Si and 2 Ti", 0.0], ["C to 2 Si and 2 Ti; C to 1 Ti (×2); C to 3 Si and 1 Ti", 0.06], ["C to 2 Si and 1 Ti; C to 1 Ti (×2); C to 2 Si and 2 Ti", 0.09], ["C to 2 Si and 2 Ti; C to 1 Ti (×2); C to 1 Si and 2 Ti", 0.2]], "structure_Å": "C1 0.00 0.00 0.78; C2 0.89 0.14 1.91; H3 0.62 0.87 2.68; C4 2.23 -0.34 1.99; H5 2.81 0.07 2.82; C6 2.87 -1.09 0.97; Si(s) 0.22 -1.40 -0.58; Si(s) -0.82 1.54 -0.01; Ti(s) 1.87 0.49 -0.14; Ti(s) 2.73 -2.42 -0.58; Si(s) 4.45 -0.60 0.05"}, "run_times": ["a search for a fragment's poses with the learned potential PET-MAD (78 atoms): 600 s on 16 vCPUs (AMD EPYC).", "relaxations with a learned potential, and not DFT (78 atoms): 23 s on one shared H100.", "rev-vdW-DF2 relaxation of a slab, 6 runs (72 to 78 atoms): 31 to 107 s each on 16 vCPUs (AMD EPYC, Intel Xeon).", "rev-vdW-DF2 single point on a slab, with a search for lower electronic states, 4 runs (72 to 78 atoms): 17 to 545 s each on 16 vCPUs (AMD EPYC, Intel Xeon).", "r²SCAN+rVV10 single point on a slab, with a search for lower electronic states, 2 runs (72 to 78 atoms): 97 to 171 s each on 16 vCPUs (AMD EPYC, Intel Xeon).", "optB88-vdW single point on a slab, with a search for lower electronic states, 2 runs (72 to 78 atoms): 41 to 62 s each on 16 vCPUs (AMD EPYC).", "RPBE single point on a slab, with a search for lower electronic states, 2 runs (72 to 78 atoms): 28 to 38 s each on 16 vCPUs (Intel Xeon).", "rev-vdW-DF2 force constants of an adsorbate by finite differences in the DFT code (78 atoms): 492 s on 16 vCPUs (AMD EPYC)."]}